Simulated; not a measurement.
{"formula": "Cr3Ru", "space_group": "P4/mmm", "property": "optical response and colour of a metal", "method": {"name": "r²SCAN", "program": "dft", "known_error": "In our tests on 21 metals, its reflectance near 633 nm missed the measured one by 4 percentage points in the median, but by 19 to 28 in copper, TiN and AuAl₂, and in an earlier test by 38 in VN."}, "notes": ["The spectrum is that of independent particles, without local fields or spin–orbit coupling. The free electrons' damping isn't calculated, but taken as 0.1 eV. The transitions between bands are smeared by 0.1 eV, and their lifetimes, which would smooth peaks and dips, are left out.", "A reflectance is a flat surface's at normal incidence, and the colour is that of its mirror reflection in daylight. They and ε are means over polarisations. The film is free-standing and has that mean ε, and the sunlight is AM1.5G. The sphere is far smaller than the wavelength, and a value for a range is a mean over photon energy.", "These are the figures of the magnetic order that is given, and can change much with that order. The plasma energy and colour can be far off if the moments are false.", "The lowest plasmon is taken as the first energy at which ε₁ rises through zero with an ε₂ under 2, or under 5 if that zero is sharp. The strongest peak of energy loss can lie far higher. Over 8 eV ε₁ often grazes zero, so the plasmon can be many eV wide, and another zero could have counted. Its energy hasn't been tested against measurement.", "The remaining notes are on the crystal's structure and ground state.", "r²SCAN puts the magnetic metals Cr, Fe and Co too low in energy beside many of their compounds, so one that has been made can seem unstable, most of all where that element is among its competing phases.", "r²SCAN can give a metal moments that are too large, or that the real one lacks, and can choose the wrong order."], "structure": {"cell": {"a": 2.927, "c": 6.054}, "sites": [["Cr", "1a", 0, 0, 0], ["Cr", "2h", 0.5, 0.5, 0.2391], ["Ru", "1b", 0, 0, 0.5]], "relaxed_in": "r²SCAN", "starting_structure": "a calculated one from the Alexandria database"}, "values": {"unscreened_plasma_energy_of_free_electrons_eV": 3.68, "least_unscreened_plasma_energy_over_polarisations_eV": 3.14, "polarisation_of_plasmon_and_onset": "across c", "lowest_plasmon_eV": 10.33, "interband_onset_eV": null, "reflectance_percent": {"450 nm": 61, "550 nm": 59, "633 nm": 58, "650 nm": 58}, "permittivity_at_633_nm": {"ε1": 17, "ε2": 35}, "interband_ε2": {"0.5 eV": 58, "0.75 eV": 34, "1 eV": 27, "1.25 eV": 26, "1.5 eV": 28, "2 eV": 35, "3 eV": 31, "5 eV": 12}, "colour_CIELAB": {"L*": 81, "a*": 0, "b*": -2, "C*": 2}, "sunlight_absorbed_by_an_opaque_piece_percent": 41, "daylight_through_a_10_nm_film_percent": 11, "width_of_hyperbolic_range_eV": 0.0, "absorption_of_a_small_sphere_in_water_um2_per_um3": {"400 to 700 nm": 6.9, "700 to 1350 nm": 3.2}, "mean_interband_ε2_from_800_to_2500_nm": 32}, "ground_state": {"method": "r²SCAN", "program": "dft", "energy_above_hull_meV_per_atom": 122, "magnetic_order": "ferrimagnetic"}, "notes_on_the_results": {"notes": ["The free electrons' plasma energy is 3.68 eV (3.9 across c and 3.1 along c). The plasmon is given for light polarised across c, where the crystal conducts best. That polarisation's ε₁ first rises through zero at 0.86 eV, but with an ε₂ of 34 that is too damped to count as a plasmon. The lowest zero that is sharp, or has little loss, is the plasmon at 10.33 eV.", "Up to 8 eV, the mean ε₂ of the transitions between bands has a local peak of 39 at 2.4 eV. For light polarised across c, the ε₂ of the transitions between bands is already over 1 at 0.3 eV, the lowest energy that is looked at, so no onset is given. A clear window, in which it stays under 1 just above the plasmon, is looked for only where the plasmon lies under 5 eV.", "At 633 nm, depending on the polarisation, it reflects 56% across c and 61% along c, a contrast of 5 points.", "The absorption of a small sphere of it in water has no strong, clear peak between 0.5 and 5 eV, but rises to 39 μm² per μm³ by 5 eV. The sphere's plasmon needs ε₁ near −3.5 and a small ε₂.", "From 2.56 eV to 3.06 eV, ε₁ is negative for one polarisation and positive for another, and that is the widest of several such stretches. But to count as hyperbolic it has to be larger in size than ε₂ in both, and no such range is 0.05 eV wide. Within that stretch it comes nearest at 2.96 eV, where ε is −3.5 + 30i across c and 4.3 + 34i along c."]}, "run_times": {"this_property": ["r²SCAN single point with independent-particle optics (4 atoms, 4,046 k-points, 2,023-point k-mesh for the optics, 70 bands, k·p interpolation between the k-points, spin-polarised): 83 s on 4 vCPUs (AMD EPYC)."]}}